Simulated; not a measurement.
{"formula": "AuSn", "space_group": "P6_3/mmc", "property": "relaxed structure and ground state", "method": {"name": "r²SCAN+D4", "program": "dft", "in_general": "The crystal is relaxed with density functional theory in a plane-wave PAW code, using r²SCAN+D4, with spin. That is r²SCAN, a meta-GGA functional, with the D4 correction for dispersion forces. DFT starts from a learned potential's guess (PET-MAD or PET-OMat) where that lies near the starting structure, and from the starting structure too where the guess goes far. A few collinear magnetic orders are tried wherever a moment survives, and the relaxation keeps the starting symmetry unless such an order lowers it. All this is at 0 K, for perfectly ordered crystals, without zero-point energy, spin–orbit coupling or a Hubbard U. D4 adds an attraction between pairs of atoms, whose strength goes by their elements, their numbers of neighbours and their estimated charges, and a term for triples. For many elements the pairs' strength can change abruptly with the number of neighbours, which put steps of up to 40 meV per atom in the energies of their measured crystals as we scaled the cells. Such steps turned up with Be, Na, Mg, K, Ca, Cr, Mn, Fe, Co, Ni, Rb, Sr, Tc, Ru, Pd, In, Sn, Cs, Ba, Eu, Re, Os, Tl and Pb, though seldom with some of them. Smaller ones, of up to about 7 meV per atom, also turned up with some of the other elements, most often Mo and W.", "caveats": ["Grey tin, the reference for Sn, really lies about 0.02 eV per atom below white tin, the metal (Mehl et al., arXiv:2010.07168), and r²SCAN makes that 0.13. So a metal's formation energy can be about 0.1 eV too high for each Sn atom, as our fit to measured intermetallics also finds, with a wide scatter. That changes its energy above competing phases only as far as elemental Sn is one of those competing phases."]}, "notes": ["Grey tin, the reference for Sn, really lies about 0.02 eV per atom below white tin, the metal (Mehl et al., arXiv:2010.07168), and r²SCAN makes that 0.13. So a metal's formation energy can be about 0.1 eV too high for each Sn atom, as our fit to measured intermetallics also finds, with a wide scatter. That changes its energy above competing phases only as far as elemental Sn is one of those competing phases.", "The dispersion term of r²SCAN+D4 can change abruptly with an atom's number of neighbours. As we scaled measured crystals' cells, this put steps of up to 7 meV per atom in the energies of some with Sn. We didn't check this crystal or its elements' references for such a step. One could make its cell and energy wrong."], "structure": {"cell": {"a": 4.336, "c": 5.584}, "sites": [["Au", "2a", 0, 0, 0], ["Sn", "2c", "1/3", "2/3", 0.25]], "relaxed_in": "r²SCAN+D4", "starting_structure": "a measured one from the Crystallography Open Database", "before_relaxation": {"space_group": "P6_3/mmc", "cell": {"a": 4.323, "c": 5.523}, "sites": [["Au", "2a", 0, 0, 0], ["Sn", "2c", "1/3", "2/3", 0.25]]}}, "values": {"volume_Å3_per_atom": 22.73, "density_g_per_cm3": 11.53, "formation_energy_eV_per_atom": -0.132, "band_gap_eV": 0.0, "magnetic_order": "none"}, "measured": ["Measured at an unlisted temperature: a = 4.323 Å and c = 5.523 Å (Zeitschrift für Physikalische Chemie, Abteilung B: Chemie der Elementarprozesse, Aufbau der Materie 14, 91, 1931; COD 1510301). Cells that old were often given in kX units, and so may be 0.2% too short. The relaxed volume is 1.7% larger."], "notes_on_the_results": {"notes": ["Relaxed AuSn: space group P6_3/mmc, 4 atoms in the primitive cell, 22.73 Å³ per atom, 11.53 g/cm³", "Neighbours: Au has 2 Au at 2.79 Å and 6 Sn at 2.87 Å. Sn has 6 Au at 2.87 Å. The shortest Sn–Sn distance is 3.75 Å.", "Formation energy: −0.132 eV per atom, from fcc Au (space group Fm-3m) and grey Sn (space group Fd-3m).", "Magnetism: no moments. No lower state came from starting with parallel spins.", "Band gap (r²SCAN+D4): none, so it is a metal. The density of states at the Fermi level, averaged over about 0.1 eV, is 0.32 per eV per atom."]}, "run_times": {"this_calculation": ["r²SCAN+D4 single point, 4 runs (4 atoms): from 5 s (448 k-points, light settings) to 7 s (448 k-points, spin-polarised, light settings) on 4 vCPUs (AMD EPYC), summing to 25 s.", "r²SCAN+D4 relaxation (4 atoms, 567 k-points, 5 steps): 8 s on 4 vCPUs (AMD EPYC).", "r²SCAN+D4 relaxation (4 atoms, 2,700 k-points, 5 steps): 7 s on 16 vCPUs (AMD EPYC).", "r²SCAN+D4 single point with band energies (4 atoms, 567 k-points, bands at 201 k-points): 11 s on 4 vCPUs (AMD EPYC).", "Together these used 4.8 vCPU-minutes."]}}